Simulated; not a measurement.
{"formula": "CsF", "space_group": "Fm-3m", "property": "refractive index and optical absorption", "method": {"name": "r²SCAN by independent particles, moved to HSE06's gap, without excitons, local fields, phonons or spin–orbit coupling", "program": "dft", "known_error": "In our tests on 54 crystals with direct gaps over 1.2 eV, it missed the refractive index measured below the gap by 3% on average, while Abbe numbers were about a quarter too high, and absorption near the edge was often only half the measured."}, "notes": ["The onsets rest on HSE06's gap, which is too narrow in such halides, and leave out excitons, which lower a real edge and so take back part of that error. In our tests on five, that gap lay from 1.5 eV under the measured edge of absorption to 0.3 above it.", "The remaining notes are on the crystal's structure and ground state.", "The gap of a halide in r²SCAN is typically 25 to 35% too narrow, by our tests."], "values": {"refractive_index_at_long_wavelengths": 1.52, "electronic_permittivity": 2.3, "refractive_index_at_589_nm": 1.53, "abbe_number": 78, "onset_of_direct_absorption_at_1_per_μm_eV": 7.82, "onset_above_band_gap_eV": 0.56, "onset_of_direct_absorption_at_10_per_μm_eV": 8.6, "direct_absorption_at_589_nm_per_μm": 0, "efficiency_of_an_ideal_solar_cell_0.5_μm_thick_by_direct_absorption_percent": 0.0}, "measured": ["The measured electronic permittivity is 2.16 (quoted by Li, Journal of Physical and Chemical Reference Data, 1976).", "The measured refractive index is 1.478, for light of 589 nm, by the immersion method (quoted by Li, Journal of Physical and Chemical Reference Data, 1976).", "An index that is measured with visible or near-infrared light lies above its long-wavelength limit, and the more so the nearer the light is to the gap.", "Measured: electronic permittivity 2.17 (low temperature).", "Measured: electronic permittivity 2.16.", "Measured: refractive index 1.481 (at 589 nm).", "Measured: refractive index 1.477 (cubic, single crystal, at 589 nm, 298 K)."], "structure": {"cell": {"a": 6.012}, "sites": [["Cs", "4a", 0, 0, 0], ["F", "4b", 0.5, 0.5, 0.5]], "relaxed_in": "r²SCAN", "starting_structure": "a measured one from the Crystallography Open Database"}, "ground_state": {"method": "r²SCAN", "program": "dft", "energy_above_hull_meV_per_atom": 0, "magnetic_order": "none"}, "notes_on_the_results": {"notes": ["Every transition is moved up by 1.31 eV, which makes the least direct gap 7.53 eV, as in HSE06. The band gap in HSE06 is 7.26 eV, and without phonons nothing is absorbed between the two.", "The transition across r²SCAN's least direct gap, at X, is forbidden or nearly so: its Kane energy 2|p|²/m is under 0.01 eV. The first transition at that point whose mean Kane energy is 1 eV or more lies 2.24 eV higher.", "Up to 15 eV, the mean ε₂, smoothed, has peaks of 1.0 at 9.2 eV, 1.6 at 10.2 eV, 2.3 at 11.6 eV and 5.5 at 13.8 eV."]}, "run_times": {"this_property": ["HSE06 single point with band energies (2 atoms, 5×5×5 k-mesh, bands at 2 k-points): 6 s on 16 vCPUs (AMD EPYC).", "r²SCAN single point with independent-particle optics, 2 runs (2 atoms, 7×7×7 k-mesh): 3 s (1 k-point for the optics, 7 empty bands) and 7 s (12 empty bands) on 4 vCPUs (AMD EPYC).", "Together these used 2.3 vCPU-minutes."]}}